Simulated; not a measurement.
{"title": "Selective deposition: Hf(NMe₂)₄ [tetrakis(dimethylamido)hafnium] on a layer of the inhibitor BuCN [pentanenitrile] on bare W(110)", "layer": {"each_molecule_binds_by": "BuCN → C₅H₈N* + ½ H₂", "molecules_in_the_full_cell": 4, "molecules_per_nm2": 2.7, "note": "The layer is taken as given here, whether or not it would form and last at a process's temperature."}, "notation": "A star marks what is bound to the surface, and an inhibitor's group is written as its formula in square brackets.", "series": [{"series": "Selective deposition: Hf(NMe₂)₄ [tetrakis(dimethylamido)hafnium] on a layer of BuCN [pentanenitrile] on each surface", "what_changes": "the surface"}, {"series": "Selective deposition: each precursor on a layer of BuCN [pentanenitrile] on bare W(110)", "what_changes": "the precursor"}, {"series": "Selective deposition: Hf(NMe₂)₄ [tetrakis(dimethylamido)hafnium] on a layer of each inhibitor on bare W(110)", "what_changes": "the inhibitor"}], "method": {"slab": "The slab was cut from the bulk crystal, with 4 atomic layers. The lowest 2 are held at the bulk's places. Its pattern was then repeated in a wider cell. Learned potentials proposed the layer's packing. For this record DFT relaxed all but the 42 held atoms of the slab's 140 (W₈₄C₂₀H₃₂N₄), in a periodic cell of 12.94 by 12.94 Å at 118° (1.48 nm²) that is 30 Å high. Those atoms and that height are the full layer's.", "dft": "Plane-wave PAW DFT, with a cutoff of 510 eV (around which the plane waves fade out), a 2×2 mesh of k-points shifted from Γ by 0.5 and 0.5 of a step, Gaussian smearing of 0.2 eV and a dipole correction. Each gas is one molecule in a box, at the same cutoff. Structures were converged on r²SCAN+rVV10's own forces, to 0.05 eV/Å, or at worst 0.1, unless a doubt says otherwise, by our optimiser, in which a learned potential only chooses the next point. Each energy is then a single point with a search for lower electronic states, magnetic ones included. The values in optB88-vdW and rev-vdW-DF2 are such single points on r²SCAN+rVV10's structures, and not those methods' own minima or saddles.", "search": "The structures were proposed by the potential PET-MAD (PET-MAD-S 1.6, learned from r²SCAN without spin), with D3(BJ) added. For binding, the whole precursor was dropped on the layer from up to 32 starts, and the lowest were briefly annealed with the layer. A reaction's own start counts as bound too, unless the potential's way in to it has a hump that would hinder it. A lower start behind such a hump is noted, or listed as a reaction if it binds by over 1.8 eV. Each search's energies count from the lowest, in DFT, of a few forms of the layer alone, among them any lower one that it had itself made. These reactions were searched, unless a note says otherwise: the sort that is fastest on the clean face and up to two others, at the roomiest places that the layer leaves, and the likeliest of a few sorts of attack on the inhibitor. For each, the precursor was lowered into the layer from up to 32 starts, held with its bonds half made, and annealed. The lowest structures were climbed to saddles, or scanned along those bonds. Where the top was low, the precursor was also drawn back out by stages, to look for a higher point on its way in. DFT then converged the best path's top and its products, but didn't follow the path between them. A saddle has a negative curvature in DFT along the reacting bonds, and may have soft unstable motions besides. Where none was reached, the top is a structure that springs held, without the springs' energy, which can lie above or below the true saddle. Where the way in has a top too, the values are for the one whose free energy at 500 K is estimated to be higher, and each rate takes whichever is higher by its own method and temperature. A second learned potential also annealed some of the best structures, and its structure is used where DFT found that clearly lower. A lower pose or path, or another reaction altogether, may exist.", "states": "All of these are r²SCAN+rVV10's, unless a key names another method. An atom's number is its place in the cell, and a bonded neighbour is any atom within about 1.3 times the sum of the covalent radii, which at a saddle can be a mere contact. Energies count from the surface before the step, with any arriving gas far away. Atoms' moments are Hirshfeld's. The dipole is the whole cell's, and is positive where its positive end is on top. The room above a site is the mean distance to the inhibitors' nearest heavy atom from points 1.5, 3 and 4.5 Å above it, each counted up to 6 Å. Positions are those of the precursor and the atoms that hold it, with the vacuum along +z.", "rates": "Rates are by transition-state theory, from each named method's energies on r²SCAN+rVV10's structures, with a value for each temperature. The spread is the range of the methods' logarithms. rev-vdW-DF2 and optB88-vdW are close kin, so their agreement shows little. Gases are ideal, with their translation, rigid rotation, symmetry number and spin. Estimated vibrations come from a rule of ours, which turns a gas's rigid motions into soft vibrations and is fitted to calculated ones, so their prefactors are only typical ones. On 919 calculated states, most of them outside that fit, it misses the free energy's thermal part by 12% on average (about 13-fold in a rate at 280 °C), and by far more with bulky ligands, so it's shifted to match a like calculated state where there is one. For a bulky precursor that is bonded or reacting on an insulator's layer, that shift instead comes from fits of ours to how tightly its structure is held, made on about 4,000 calculated states. With each face left out in turn, they miss those states' thermal part by 5% on average (about threefold in a rate at 250 °C). They're less sure in the most crowded states, and at a top that is no saddle. On a conductor's layer the same fits are used, and are less sure, since they were made on insulators. They're corrected there by half of their mean miss on the clean face, for that precursor or else for others. Every site is taken to cover 0.2 nm², to match the calculated one, to ignore its neighbours and to trap each molecule that strikes it while it's empty. Desorption follows from that by detailed balance. “At once” marks a constant over kT/h, about 10¹³ s⁻¹, where this theory fails and no spread is given. A reaction's rate is how fast an unreacted site is converted for good, if that were its only reaction. A product can fall back until its by-product leaves, or until a further step uses it up, which is assumed to take a second. Only the time that a site spends unreacted is counted, so a rate can exceed that step's. An H atom that splits off an arriving molecule on a metal is assumed not to return. The rate includes the wait for a molecule, so it can't exceed the collisions, and methods that all reach that limit may still differ on the barrier. Tunnelling, other conformers and a weakly bound molecule's free gliding are left out, so the spread isn't the whole error. These are single steps on an ideal face, and not rates of growth."}, "known_errors": ["This method's transition states missed our check against measurements: r²SCAN+rVV10 put 18 of 19, mostly of small molecules on silicon and metals, lower against the gas than experiments do, and was off by 0.38 eV on average (76% of their mean size, or 3.7 decades in a rate at 250 °C), and rev-vdW-DF2 by 0.30 eV (59%). A second check judged r²SCAN+rVV10's mean errors by pass marks that we fixed beforehand. Its measurements are mostly of small molecules, and its desorptions mostly of weakly bound ones, near 200 K. The 55 free-energy barriers to desorption from metals were 22% off, mostly too high, which passes, but is no better than guessing one value for all (rev-vdW-DF2 was 30% off, mostly too low, and misses). Without Au and Ag r²SCAN+rVV10's error is 32%, which would miss. The 31 on bare oxides and graphite were 18% off, which passes (rev-vdW-DF2 was 29% off, and misses). The 20 prefactors of desorption were 1.5 decades off, mostly too high, which only just passes, but is no better than guessing one value for all. The 16 free-energy barriers to a first reaction on metals were 26% off, mostly too low, which misses (rev-vdW-DF2 was 26% off, mostly too low, and misses). The 14 free-energy barriers to a layer's decomposition on metals were 51% off, mostly too high, which misses, and is no better than guessing one value for all (rev-vdW-DF2 was 50% off, and misses). The worst was four times too high, in a perfect layer that left its fragments no free site, and 3 more layers gave no value. The 10 chances that a precursor reacts at a collision were 4.2 decades off, too high in 8, which misses, and is no better than guessing one value for all (rev-vdW-DF2 was 4.0 decades off, too high in 8, and misses). About half of those references are our estimates from the dose that saturates a face, whereas the calculation is for its best site. The 12 chances that H₂ or CH₄ reacts at a collision with a metal were 1.6 decades off, too high in 12, which passes (rev-vdW-DF2 was 1.0 decades off, too high in 10, and passes). The 43 full layers' densities were 27% off, which misses. On metals the outcome was right for 42 of 43 molecules that react on heating, and 18 of 27 that leave whole, which misses. Another 5 of its slowest cases hadn't ended. No rate was checked for a precursor of Mo, Ru or Hf, on a native oxide, or for any precursor on a layer.", "The layer is one packing in a small periodic cell, on an ideal slab, and a missing molecule repeats in every cell. A real layer has a range of gaps, and boundaries and dirt, and can spread aside to make room. A co-reactant can also change it, as by hydrolysing a silane's remaining ligands. So these numbers don't say whether a real film grows. No barrier in a layer has been checked against a measurement.", "Forty cases on layers were searched again, from another seed and with twice the effort. In r²SCAN+rVV10, 76 bound states moved by 0.06 eV on average (5% of the binding), and three were lower by 0.2 to 0.9 eV. 126 reactions' tops moved by 0.15 eV (13% of their mean distance from the gas's level): 12 were lower by 0.2 to 1.3 eV, and 14 higher by 0.2 to 1.0. So the fastest rate at 250 °C moved over a hundredfold on 17 of 75 faces. Both searches share their potentials and their rules for sites, and can miss the same path.", "Outside the rates, energies are electronic ones, extrapolated to no smearing, with no zero-point, thermal or entropy terms and no spin–orbit coupling. They hold for this slab and coverage, and the slab's size wasn't varied for this case.", "These are calculated steps on ideal slabs, and no forecast of whether or where a film grows, even where the methods agree. A rule that we built on such steps called 22 of 50 published cases of selective deposition rightly (44%), where always saying “no selectivity” gets 25."], "on_the_full_layer": {"the_layer_alone": {"room_above_the_roomiest_site_Å": 2.5, "work_function_eV": 3.4, "dipole_e_Å": 1.35}, "binding": {"value": {"quantity": "adsorption energy of the whole precursor, which is negative where it binds", "eV": {"r²SCAN+rVV10": -0.92, "optB88-vdW": -1.08, "rev-vdW-DF2": -0.77}, "agreement": "The slab's 3 methods with dispersion agree on the sign, and span 0.31 eV, or 34% of r²SCAN+rVV10's value."}, "held_by": "no bond or hydrogen bond, going by distances", "shortest_distances_Å": {"its Hf to an inhibitor's H": 3.11}, "height_of_its_Hf_above_the_undisturbed_layer's_highest_heavy_atom_Å": 3.1, "bader_charge_of_the_bound_molecule_e": 0.0}, "reactions": [{"sort": "scission of one of its C–H bonds", "equation": "Hf(NMe₂)₄ → C₈H₂₃HfN₄* + H*, by C–H scission", "outcome": "DFT converged a saddle, which in the learned potential leads from the whole precursor to the products. On the way in between the inhibitors, the potential found no hump that lay above both its own top of the reaction and a level 1.1 eV under the gas.", "doubts": ["Some of these results are doubtful; see the notes after them."], "values": [{"quantity": "energy of the saddle, from the layer and the gas apart", "eV": {"r²SCAN+rVV10": 0.22, "optB88-vdW": 0.06, "rev-vdW-DF2": 0.35}, "agreement": "The slab's 3 methods with dispersion agree on the sign, and span 0.29 eV, or 132% of r²SCAN+rVV10's value."}, {"quantity": "barrier, from the bound precursor to the saddle", "eV": {"r²SCAN+rVV10": 1.13, "optB88-vdW": 1.14, "rev-vdW-DF2": 1.12}, "agreement": "The slab's 3 methods with dispersion span 0.02 eV, or 2% of r²SCAN+rVV10's value."}, {"quantity": "that top less the same reaction's on the clean face, each from its own reactants apart, in its own cell and at its own best site, which needn't be the same one", "eV": {"r²SCAN+rVV10": 3.83, "optB88-vdW": 2.99, "rev-vdW-DF2": 3.39}, "agreement": "The slab's 3 methods with dispersion agree on the sign, and span 0.84 eV, or 22% of r²SCAN+rVV10's value."}, {"quantity": "reaction energy with all the products on the surface, from the layer and the gas apart", "eV": {"r²SCAN+rVV10": -0.04, "optB88-vdW": -0.14, "rev-vdW-DF2": 0.14}, "agreement": "The slab's 3 methods with dispersion disagree on the sign, and span 0.28 eV, about a value near zero."}], "states": [{"state": "the reaction's top", "energy_eV": 0.22, "lengths_Å": {"C142–H146": 1.79, "H146–W71": 2.0, "C142–W71": 3.26}, "height_of_its_Hf_above_the_undisturbed_layer's_highest_heavy_atom_Å": 2.6, "bonded_neighbours_Å": {"W71": "H146 2.00, N132 2.05, 10 W at 2.66 to 3.23", "C142": "H147 1.09, H145 1.09, N143 1.34", "H146": "W71 2.00"}, "bader_charges_e": {"W71": 0.47, "C142": 0.49, "H146": -0.31}, "work_function_eV": 2.55, "dipole_e_Å": 2.05}, {"state": "the products on the surface", "energy_eV": -0.04, "lengths_Å": {"C142–H146": 3.01, "H146–W71": 2.04, "C142–W71": 3.79}, "height_of_its_Hf_above_the_undisturbed_layer's_highest_heavy_atom_Å": 3.0, "bonded_neighbours_Å": {"W71": "H146 2.04, N132 2.04, 10 W at 2.65 to 3.22", "C142": "H147 1.09, H145 1.09, N143 1.34", "H146": "W66 1.90, W67 2.00, W71 2.04"}, "bader_charges_e": {"W71": 0.47, "C142": 0.44, "H146": -0.48}, "moments_muB": {"cell": 0.68, "W71": 0.0, "C142": 0.37, "H146": 0.0}, "work_function_eV": 2.6, "dipole_e_Å": 2.01}], "positions_Å": {"the reaction's top": "W71 1.89 9.27 12.73; Hf141 1.02 10.37 18.39; C142 1.59 8.55 15.90; N143 0.83 8.74 16.99; C144 0.11 7.55 17.44; H145 1.86 7.53 15.64; H146 0.80 8.64 14.29; H147 2.29 9.33 15.63; H148 -0.48 7.12 16.62; H149 -0.56 7.78 18.26; H150 0.82 6.78 17.78; C151 3.72 11.68 19.20; N152 2.98 10.49 18.82; C153 3.85 9.32 18.74; H154 4.52 11.89 18.48; H155 3.05 12.54 19.23; H156 4.18 11.56 20.19; H157 3.29 8.43 18.45; H158 4.33 9.12 19.71; H159 4.64 9.47 18.00; C160 1.13 12.96 16.94; N161 0.45 12.27 18.02; C162 -0.47 13.14 18.72; H163 1.71 12.26 16.32; H164 1.82 13.73 17.31; H165 0.43 13.45 16.25; H166 -0.91 12.63 19.58; H167 0.03 14.05 19.08; H168 -1.29 13.47 18.06; C169 -1.39 9.81 19.90; N170 0.06 9.79 20.06; C171 0.47 9.34 21.37; H172 -1.67 10.18 18.90; H173 -1.83 8.81 20.01; H174 -1.87 10.47 20.63; H175 1.55 9.34 21.44; H176 0.07 9.99 22.16; H177 0.11 8.32 21.57"}, "notes_on_the_results": {"doubts": ["Its product has a HfC₈H₂₃N₄ with no bond to the face or the layer. Whether that would stay wasn't calculated."]}}, {"sort": "scission of its Hf–NMe₂ bond", "equation": "Hf(NMe₂)₄ → Hf(NMe₂)₃* + NMe₂*", "outcome": "DFT converged a saddle. On the way in between the inhibitors, the potential found no hump that lay above both its own top of the reaction and a level 1.1 eV under the gas.", "doubts": ["Some of these results are doubtful; see the notes after them."], "values": [{"quantity": "energy of the saddle, from the layer and the gas apart", "eV": {"r²SCAN+rVV10": 0.84, "optB88-vdW": 0.92, "rev-vdW-DF2": 1.22}, "agreement": "The slab's 3 methods with dispersion agree on the sign, and span 0.38 eV, or 45% of r²SCAN+rVV10's value."}, {"quantity": "barrier, from the bound precursor to the saddle", "eV": {"r²SCAN+rVV10": 1.76, "optB88-vdW": 2.0, "rev-vdW-DF2": 1.99}, "agreement": "The slab's 3 methods with dispersion span 0.24 eV, or 14% of r²SCAN+rVV10's value."}, {"quantity": "that top less the same reaction's on the clean face, each from its own reactants apart, in its own cell and at its own best site, which needn't be the same one", "eV": {"r²SCAN+rVV10": 4.43, "optB88-vdW": 3.88, "rev-vdW-DF2": 4.22}, "agreement": "The slab's 3 methods with dispersion agree on the sign, and span 0.55 eV, or 12% of r²SCAN+rVV10's value."}, {"quantity": "reaction energy with all the products on the surface, from the layer and the gas apart", "eV": {"r²SCAN+rVV10": 0.1, "optB88-vdW": 0.29, "rev-vdW-DF2": 0.5}, "agreement": "The slab's 3 methods with dispersion agree on the sign, and span 0.40 eV, or 400% of r²SCAN+rVV10's value."}], "states": [{"state": "the reaction's top", "energy_eV": 0.84, "lengths_Å": {"Hf141–N143": 3.03, "N143–W71": 2.11}, "height_of_its_Hf_above_the_undisturbed_layer's_highest_heavy_atom_Å": 0.8, "bonded_neighbours_Å": {"W71": "N143 2.11, N132 2.32, 10 W at 2.71 to 3.33", "Hf141": "N170 2.03, N161 2.05, N152 2.07, N132 2.25, C142 2.73", "N143": "C144 1.44, C142 1.44, W71 2.11"}, "bader_charges_e": {"W71": 0.63, "Hf141": 2.42, "N143": -1.2}, "work_function_eV": 3.26, "dipole_e_Å": 1.47}, {"state": "the products on the surface", "energy_eV": 0.1, "lengths_Å": {"Hf141–N143": 3.82, "N143–W71": 2.15}, "height_of_its_Hf_above_the_undisturbed_layer's_highest_heavy_atom_Å": 0.9, "bonded_neighbours_Å": {"W71": "N143 2.15, N132 2.37, 10 W at 2.67 to 3.26", "Hf141": "N161 2.03, N170 2.04, N152 2.06, N132 2.23", "N143": "C142 1.44, C144 1.45, W71 2.15, W65 2.18"}, "bader_charges_e": {"W71": 0.55, "Hf141": 2.41, "N143": -1.21}, "work_function_eV": 3.01, "dipole_e_Å": 1.68}], "notes_on_the_results": {"doubts": ["Its product is a lower form that another search met, perhaps at another place, and no path to that form was searched."]}}, {"sort": "an attack at the N that anchors the inhibitor, with a ligand going to the face's W", "equation": "[C₅H₈N]* + Hf(NMe₂)₄ → NMe₂* + [C₅H₈N]Hf(NMe₂)₃*", "outcome": "DFT converged a saddle, which in the learned potential leads from the whole precursor to the products. The top of the way in is no saddle, but a structure with the precursor's bonds to the surface held as at the start of the learned potential's path, which was the highest point on its way in.", "values": [{"quantity": "energy of the saddle, from the layer and the gas apart", "eV": {"r²SCAN+rVV10": 0.43, "optB88-vdW": 0.64, "rev-vdW-DF2": 0.87}, "agreement": "The slab's 3 methods with dispersion agree on the sign, and span 0.44 eV, or 102% of r²SCAN+rVV10's value."}, {"quantity": "barrier, from the bound precursor to the saddle", "eV": {"r²SCAN+rVV10": 1.35, "optB88-vdW": 1.72, "rev-vdW-DF2": 1.64}, "agreement": "The slab's 3 methods with dispersion span 0.37 eV, or 27% of r²SCAN+rVV10's value."}, {"quantity": "reaction energy with all the products on the surface, from the layer and the gas apart", "eV": {"r²SCAN+rVV10": 0.1, "optB88-vdW": 0.29, "rev-vdW-DF2": 0.5}, "agreement": "The slab's 3 methods with dispersion agree on the sign, and span 0.40 eV, or 400% of r²SCAN+rVV10's value."}], "states": [{"state": "the top of the way in", "energy_eV": 0.25, "height_of_its_Hf_above_the_undisturbed_layer's_highest_heavy_atom_Å": 1.0}, {"state": "the reaction's top", "energy_eV": 0.43, "lengths_Å": {"Hf141–N132": 2.37, "Hf141–N143": 2.73, "N143–W65": 2.38}, "height_of_its_Hf_above_the_undisturbed_layer's_highest_heavy_atom_Å": 0.7, "bonded_neighbours_Å": {"W65": "N118 2.02, N143 2.38, 10 W at 2.65 to 3.28", "N132": "C131 1.39, W71 2.16, W75 2.36, W72 2.38, Hf141 2.37", "Hf141": "N161 2.04, N170 2.04, N152 2.08, N132 2.37, N143 2.73, H147 2.20, C142 2.73", "N143": "C144 1.45, C142 1.46, W71 2.24, W65 2.38, Hf141 2.73"}, "bader_charges_e": {"W65": 0.54, "N132": -1.44, "Hf141": 2.41, "N143": -1.24}, "work_function_eV": 3.11, "dipole_e_Å": 1.59}, {"state": "the products on the surface", "energy_eV": 0.1, "lengths_Å": {"Hf141–N132": 2.23, "Hf141–N143": 3.82, "N143–W65": 2.18}, "height_of_its_Hf_above_the_undisturbed_layer's_highest_heavy_atom_Å": 0.9, "bonded_neighbours_Å": {"W65": "N118 2.02, N143 2.18, 10 W at 2.67 to 3.26", "N132": "C131 1.46, W72 2.12, W71 2.37, Hf141 2.23", "Hf141": "N161 2.03, N170 2.04, N152 2.06, N132 2.23", "N143": "C142 1.44, C144 1.45, W71 2.15, W65 2.18"}, "bader_charges_e": {"W65": 0.65, "N132": -1.36, "Hf141": 2.41, "N143": -1.21}, "work_function_eV": 3.01, "dipole_e_Å": 1.68}]}], "rates": {"celsius": [150, 250, 350], "gas_pressure_Pa": 10, "log10_collisions_with_a_site_per_second": [4.1, 4.1, 4.0], "the_whole_molecule": {"vibrations": "estimated", "entropy_of_adsorption_J_per_mol_K_at_250_C_and_1_bar": -215, "desorption": {"log10_prefactor_per_second_at_250_C": 19.1, "arrhenius_activation_energy_eV_at_250_C": {"r²SCAN+rVV10": 0.81, "rev-vdW-DF2": 0.66, "optB88-vdW": 0.96}, "log10_rate_constant_per_second": {"r²SCAN+rVV10": [9.5, 11.3, 12.6], "rev-vdW-DF2": [11.2, 12.8, "at once"], "optB88-vdW": [7.6, 9.8, 11.3], "spread": [3.6, 3.0, null]}}, "log10_share_of_sites_taken_if_it_did_not_react": {"r²SCAN+rVV10": [-5.3, -7.3, -8.5], "rev-vdW-DF2": [-7.1, -8.7, -9.7], "optB88-vdW": [-3.4, -5.7, -7.2], "spread": [3.7, 3.0, 2.5]}}, "reactions": [{"equation": "Hf(NMe₂)₄ → C₈H₂₃HfN₄* + H*, by C–H scission", "note": "By r²SCAN+rVV10 at 150 °C its H could return within a second, so its rate holds only if that H is carried off.", "vibrations": "estimated", "over_its_transition_state_from_the_bound_molecule": {"log10_prefactor_per_second_at_250_C": 11.7, "arrhenius_activation_energy_eV_at_250_C": {"r²SCAN+rVV10": 0.94, "rev-vdW-DF2": 0.93, "optB88-vdW": 0.95}, "log10_rate_constant_per_second": {"r²SCAN+rVV10": [0.5, 2.7, 4.1], "rev-vdW-DF2": [0.7, 2.8, 4.3], "optB88-vdW": [0.4, 2.6, 4.1], "spread": [0.3, 0.2, 0.2]}}, "log10_reverse_rate_constant_per_second": {"r²SCAN+rVV10": [8.9, 9.5, 10.0], "rev-vdW-DF2": [9.4, 9.9, 10.3], "optB88-vdW": [9.4, 9.9, 10.3], "spread": [0.5, 0.4, 0.3]}, "log10_chance_that_a_colliding_molecule_reacts_before_it_leaves": {"r²SCAN+rVV10": [-8.9, -8.7, -8.4], "rev-vdW-DF2": [-10.5, -10.0, -9.5], "optB88-vdW": [-7.1, -7.2, -7.2], "spread": [3.4, 2.8, 2.3]}, "log10_rate_per_site_per_second_if_it_were_the_only_reaction": {"r²SCAN+rVV10": [-4.8, -4.6, -4.4], "rev-vdW-DF2": [-6.4, -5.9, -5.5], "optB88-vdW": [-3.0, -3.1, -3.2], "spread": [3.4, 2.8, 2.3]}}, {"equation": "Hf(NMe₂)₄ → Hf(NMe₂)₃* + NMe₂*", "note": "By r²SCAN+rVV10 at 150 °C its product mostly falls back, so its rate rests on the assumed further step, and would be higher if that is quicker.", "vibrations": "estimated", "over_its_transition_state_from_the_bound_molecule": {"log10_prefactor_per_second_at_250_C": 8.2, "log10_rate_constant_per_second": {"r²SCAN+rVV10": [-11.6, -7.8, -5.2], "rev-vdW-DF2": [-14.3, -10.0, -7.1], "optB88-vdW": [-14.4, -10.1, -7.1], "spread": [2.8, 2.3, 1.9]}}, "log10_rate_per_site_per_second_if_it_were_the_only_reaction": {"r²SCAN+rVV10": [-20.8, -20.7, -20.6], "rev-vdW-DF2": [-25.5, -24.5, -23.8], "optB88-vdW": [-23.0, -22.5, -22.1], "spread": [4.7, 3.8, 3.2]}}, {"equation": "[C₅H₈N]* + Hf(NMe₂)₄ → NMe₂* + [C₅H₈N]Hf(NMe₂)₃*, where the inhibitor's group is in square brackets", "note": "By r²SCAN+rVV10 at 150 °C its product mostly falls back, so its rate rests on the assumed further step, and would be higher if that is quicker.", "vibrations": "estimated", "over_its_transition_state_from_the_bound_molecule": {"log10_prefactor_per_second_at_250_C": 7.4, "log10_rate_constant_per_second": {"r²SCAN+rVV10": [-7.7, -4.8, -2.9], "rev-vdW-DF2": [-11.2, -7.6, -5.2], "optB88-vdW": [-12.1, -8.4, -5.8], "spread": [4.4, 3.6, 2.9]}}, "log10_rate_per_site_per_second_if_it_were_the_only_reaction": {"r²SCAN+rVV10": [-20.8, -20.7, -20.6], "rev-vdW-DF2": [-25.5, -24.5, -23.8], "optB88-vdW": [-23.0, -22.5, -22.1], "spread": [4.7, 3.8, 3.2]}}]}}, "on_the_layer_with_one_molecule_missing": {"the_layer_alone": {"room_above_the_roomiest_site_Å": 4.3, "work_function_eV": 3.47, "dipole_e_Å": 1.3}, "binding": {"value": {"quantity": "adsorption energy of the whole precursor, which is negative where it binds", "eV": {"r²SCAN+rVV10": -1.06, "optB88-vdW": -1.19, "rev-vdW-DF2": -0.89}, "agreement": "The slab's 3 methods with dispersion agree on the sign, and span 0.30 eV, or 28% of r²SCAN+rVV10's value."}, "held_by": "no bond or hydrogen bond, going by distances", "shortest_distances_Å": {"its H to the face's W": 2.45}, "height_of_its_Hf_above_the_undisturbed_layer's_highest_heavy_atom_Å": 2.5, "bader_charge_of_the_bound_molecule_e": -0.03, "notes": ["optB88-vdW's values are less sure, since the program warned of the bound precursor (density in vacuum).", "rev-vdW-DF2's values are less sure, since the program warned of the bound precursor (density in vacuum)."]}, "reactions": [{"sort": "scission of one of its C–H bonds", "equation": "Hf(NMe₂)₄ → C₈H₂₃HfN₄* + H*, by C–H scission, where the product has changes beyond this equation (1 more C–H bond parted)", "outcome": "DFT converged a saddle. On the way in between the inhibitors, the potential found no hump that lay above both its own top of the reaction and a level 1.1 eV under the gas.", "doubts": ["Some of these results are doubtful; see the notes after them."], "values": [{"quantity": "energy of the saddle, from the layer and the gas apart", "eV": {"r²SCAN+rVV10": -0.53, "optB88-vdW": -0.53, "rev-vdW-DF2": -0.34}, "agreement": "The slab's 3 methods with dispersion agree on the sign, and span 0.19 eV, or 36% of r²SCAN+rVV10's value."}, {"quantity": "barrier, from the bound precursor to the saddle", "eV": {"r²SCAN+rVV10": 0.53, "optB88-vdW": 0.66, "rev-vdW-DF2": 0.55}, "agreement": "The slab's 3 methods with dispersion span 0.13 eV, or 25% of r²SCAN+rVV10's value."}, {"quantity": "that top less the same reaction's on the clean face, each from its own reactants apart, in its own cell and at its own best site, which needn't be the same one", "eV": {"r²SCAN+rVV10": 3.09, "optB88-vdW": 2.4, "rev-vdW-DF2": 2.7}, "agreement": "The slab's 3 methods with dispersion agree on the sign, and span 0.69 eV, or 22% of r²SCAN+rVV10's value."}, {"quantity": "reaction energy with all the products on the surface, from the layer and the gas apart", "eV": {"r²SCAN+rVV10": -1.99, "optB88-vdW": -1.76, "rev-vdW-DF2": -1.63}, "agreement": "The slab's 3 methods with dispersion agree on the sign, and span 0.36 eV, or 18% of r²SCAN+rVV10's value."}], "states": [{"state": "the reaction's top", "energy_eV": -0.53, "lengths_Å": {"C157–H163": 1.59, "H163–W77": 1.85, "C157–W77": 2.38}, "height_of_its_Hf_above_the_undisturbed_layer's_highest_heavy_atom_Å": 2.3, "bonded_neighbours_Å": {"W77": "H163 1.85, H162 2.04, C157 2.38, 10 W at 2.71 to 3.20", "C157": "H161 1.09, H162 1.16, N156 1.37, W77 2.38", "H163": "W77 1.85"}, "bader_charges_e": {"W77": 0.21, "C157": 0.31, "H163": -0.22}, "work_function_eV": 2.8, "dipole_e_Å": 1.84}, {"state": "the products on the surface", "energy_eV": -1.99, "lengths_Å": {"C157–H163": 3.04, "H163–W77": 4.28, "C157–W77": 2.1}, "height_of_its_Hf_above_the_undisturbed_layer's_highest_heavy_atom_Å": 1.9, "bonded_neighbours_Å": {"W77": "H162 1.96, C157 2.10, 10 W at 2.70 to 3.18", "C157": "H161 1.18, N156 1.37, W77 2.10, W82 2.38, W78 2.59", "H163": "W82 1.88, W65 1.98, W66 2.09"}, "bader_charges_e": {"W77": 0.42, "C157": -0.07, "H163": -0.48}, "work_function_eV": 2.94, "dipole_e_Å": 1.73}], "positions_Å": {"the reaction's top": "W77 10.04 4.37 12.76; Hf127 10.56 5.10 18.05; C128 13.68 4.33 17.80; N129 12.52 5.17 17.65; C130 12.76 6.30 16.77; H131 14.00 3.93 16.82; H132 14.54 4.88 18.22; H133 13.47 3.48 18.46; H134 13.50 7.00 17.18; H135 11.83 6.88 16.62; H136 13.10 5.99 15.77; C137 9.42 3.40 20.51; N138 10.12 3.55 19.26; C139 10.60 2.29 18.72; H140 9.09 4.37 20.88; H141 8.54 2.75 20.41; H142 10.06 2.94 21.28; H143 11.12 2.44 17.77; H144 9.77 1.59 18.52; H145 11.30 1.79 19.40; C146 10.50 8.04 19.26; N147 9.86 6.80 18.90; C148 8.43 6.84 19.13; H149 10.06 8.89 18.72; H150 11.57 8.01 19.01; H151 10.40 8.24 20.33; H152 7.96 5.88 18.88; H153 8.20 7.05 20.19; H154 7.94 7.62 18.53; C155 8.15 4.61 16.11; N156 9.59 4.69 16.22; C157 10.35 4.37 15.12; H158 7.72 5.52 15.67; H159 7.84 3.77 15.46; H160 7.71 4.45 17.10; H161 11.41 4.27 15.36; H162 10.01 3.41 14.56; H163 10.60 5.55 14.08"}, "notes_on_the_results": {"doubts": ["Its saddle wasn't followed down to the reactants and the products.", "Bonds that the equation doesn't show have changed in the products on the surface (C157–H162 parted), and its energy includes that."]}}], "not_searched": ["No further reaction was searched, since in the learned potential the precursor reacts freely with the face itself."], "rates": {"celsius": [150, 250, 350], "gas_pressure_Pa": 10, "log10_collisions_with_a_site_per_second": [4.1, 4.1, 4.0], "the_whole_molecule": {"vibrations": "estimated", "entropy_of_adsorption_J_per_mol_K_at_250_C_and_1_bar": -215, "desorption": {"log10_prefactor_per_second_at_250_C": 19.1, "arrhenius_activation_energy_eV_at_250_C": {"r²SCAN+rVV10": 0.95, "rev-vdW-DF2": 0.78, "optB88-vdW": 1.08}, "log10_rate_constant_per_second": {"r²SCAN+rVV10": [7.8, 10.0, 11.4], "rev-vdW-DF2": [9.8, 11.6, 12.8], "optB88-vdW": [6.2, 8.7, 10.3], "spread": [3.6, 2.9, 2.5]}}, "log10_share_of_sites_taken_if_it_did_not_react": {"r²SCAN+rVV10": [-3.7, -5.9, -7.4], "rev-vdW-DF2": [-5.7, -7.5, -8.7], "optB88-vdW": [-2.1, -4.6, -6.3], "spread": [3.6, 2.9, 2.4]}}, "reactions": [{"equation": "Hf(NMe₂)₄ → C₈H₂₃HfN₄* + H*, by C–H scission, where the product has changes beyond this equation (1 more C–H bond parted)", "note": "By r²SCAN+rVV10 at 350 °C its H could return within a second, so its rate holds only if that H is carried off.", "vibrations": "estimated", "over_its_transition_state_from_the_bound_molecule": {"log10_prefactor_per_second_at_250_C": 12.1, "arrhenius_activation_energy_eV_at_250_C": {"r²SCAN+rVV10": 0.35, "rev-vdW-DF2": 0.37, "optB88-vdW": 0.48}, "log10_rate_constant_per_second": {"r²SCAN+rVV10": [8.0, 8.8, 9.3], "rev-vdW-DF2": [7.8, 8.6, 9.2], "optB88-vdW": [6.4, 7.5, 8.2], "spread": [1.6, 1.3, 1.1]}}, "log10_reverse_rate_constant_per_second": {"r²SCAN+rVV10": [-5.4, -1.8, 0.6], "rev-vdW-DF2": [-3.3, -0.1, 2.1], "optB88-vdW": [-2.6, 0.4, 2.5], "spread": [2.8, 2.2, 1.9]}, "log10_chance_that_a_colliding_molecule_reacts_before_it_leaves": {"r²SCAN+rVV10": [-0.2, -1.2, -2.1], "rev-vdW-DF2": [-2.0, -3.0, -3.6], "optB88-vdW": [-0.2, -1.2, -2.1], "spread": [1.8, 1.8, 1.5]}, "log10_rate_per_site_per_second": {"r²SCAN+rVV10": [3.9, 2.9, 1.9], "rev-vdW-DF2": [2.1, 1.1, 0.5], "optB88-vdW": [3.9, 2.9, 2.0], "spread": [1.8, 1.8, 1.5]}}]}}, "run_times": ["annealing of the layer with the learned potential PET-MAD and D3(BJ), 2 runs (126 to 140 atoms): 453 to 486 s each on 16 vCPUs (AMD EPYC).", "search for the precursor's poses on the layer with the learned potential PET-MAD and D3(BJ), 2 runs (163 to 177 atoms): 534 to 775 s each on 16 vCPUs (Intel Xeon).", "search for the precursor's reaction in the layer with the learned potential PET-MAD and D3(BJ), 4 runs (163 to 177 atoms): 1,853 to 3,928 s each on 16 vCPUs (AMD EPYC, Intel Xeon).", "r²SCAN+rVV10 relaxation of a molecule in the DFT code, with the learned potential PET-MAD choosing the steps (37 atoms): 169 s on 16 vCPUs (AMD EPYC).", "r²SCAN+rVV10 single point of a molecule in the DFT code, with a search for lower electronic states (37 atoms): 47 s on 16 vCPUs (AMD EPYC).", "r²SCAN+rVV10 relaxation, with the learned potential PET-MAD choosing the steps, 16 runs (126 to 177 atoms): 154 to 843 s each on 16 vCPUs (AMD EPYC, Intel Xeon).", "anneals by molecular dynamics, and relaxations with a learned potential, and not DFT, 10 runs (163 to 177 atoms): 65 to 243 s each on one shared H100.", "r²SCAN+rVV10 single point, with a search for lower electronic states, 13 runs (126 to 177 atoms): 889 to 4,297 s each on 16 vCPUs (AMD EPYC, Intel Xeon).", "r²SCAN+rVV10 search for a saddle in the DFT code, with the learned potential PET-MAD choosing the steps, 7 runs (163 to 177 atoms): 344 to 831 s each on 16 vCPUs (AMD EPYC, Intel Xeon).", "r²SCAN+rVV10 relaxation, with the learned potential PET-MAD choosing the steps (177 atoms): 491 s on 32 vCPUs (AMD EPYC).", "r²SCAN+rVV10 single point, with a search for lower electronic states (177 atoms): 3,423 s on 32 vCPUs (Intel Xeon).", "r²SCAN+rVV10 held relaxation, with the learned potential PET-MAD choosing the steps (177 atoms): 386 s on 16 vCPUs (Intel Xeon).", "rev-vdW-DF2 single point, with a search for lower electronic states, 12 runs (126 to 177 atoms): 475 to 2,840 s each on 16 vCPUs (AMD EPYC, Intel Xeon).", "optB88-vdW single point, with a search for lower electronic states, 12 runs (126 to 177 atoms): 477 to 2,040 s each on 16 vCPUs (AMD EPYC, Intel Xeon).", "rev-vdW-DF2 single point of a molecule in the DFT code, with a search for lower electronic states (37 atoms): 23 s on 16 vCPUs (AMD EPYC).", "optB88-vdW single point of a molecule in the DFT code, with a search for lower electronic states (37 atoms): 24 s on 16 vCPUs (AMD EPYC).", "rev-vdW-DF2 single point, with a search for lower electronic states (177 atoms): 402 s on 32 vCPUs (AMD EPYC).", "optB88-vdW single point, with a search for lower electronic states (177 atoms): 399 s on 32 vCPUs (AMD EPYC)."]}